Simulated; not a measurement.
{"formula": "TaPd12Ga3", "space_group": "P4/mmm", "property": "plasma frequency and Fermi velocity", "method": {"name": "r²SCAN", "program": "The DFT code and BoltzTraP2 26.3.1", "known_error": "In our tests on 28 metals, its plasma frequencies missed the measured ones by 13% in the median and were mostly too high, most of all in the magnets Fe and FeSn, at 1.7 and 2.6 times the measured."}, "notes": ["BoltzTraP2 interpolated the bands from 3876 irreducible k-points. The sums over the Fermi surface are at 300 K, without spin–orbit coupling. The plasma frequency is Drude's, unscreened. All electrons are taken to have one mean free path λ, which isn't calculated. Correlations that make electrons heavier are left out."], "structure": {"cell": {"a": 3.907, "c": 15.538}, "sites": [["Ta", "1a", 0, 0, 0], ["Pd", "1c", 0.5, 0.5, 0], ["Pd", "1d", 0.5, 0.5, 0.5], ["Pd", "2h", 0.5, 0.5, 0.2492], ["Pd", "4i", 0, 0.5, 0.1235], ["Pd", "4i", 0, 0.5, 0.3755], ["Ga", "1b", 0, 0, 0.5], ["Ga", "2g", 0, 0, 0.2584]], "relaxed_in": "r²SCAN", "starting_structure": "a calculated one from the Alexandria database"}, "values": {"plasma_frequency_eV": 3.22, "rms_fermi_velocity_1e5_m_per_s": 3.29, "resistivity_times_mean_free_path_1e-16_ohm_m2": 17.9, "lowest_plasma_frequency_eV": 2.36, "highest_plasma_frequency_eV": 3.58, "resistivity_times_mean_free_path_along_best_axis_1e-16_ohm_m2": 15.5, "resistivity_times_mean_free_path_along_worst_axis_1e-16_ohm_m2": 25.9}, "ground_state": {"method": "r²SCAN", "program": "dft", "energy_above_hull_meV_per_atom": 29, "magnetic_order": "none"}, "notes_on_the_results": {"notes": ["The plasma frequency is 3.58 eV in the ab plane and 2.36 along c, with a root mean square of 3.22. On their own k-mesh, these sums have 0.54 states per eV and atom at the Fermi level.", "The resistivity times λ is 15.5 × 10⁻¹⁶ Ω m² in the ab plane and 25.9 along c, with a harmonic mean of 17.9."]}, "run_times": {"this_property": ["r²SCAN single point with band energies, 18 runs (16 atoms, 196 k-points): from 13 s (bands at 98 k-points) to 96 s (bands at 646 k-points) on 16 vCPUs, summing to 11 min.", "BoltzTraP2, band interpolation and Boltzmann transport, 5 runs (16 atoms): from 3 s (11 bands, 44 irreducible k-points) to 29 s (12 bands, 1,467 irreducible k-points) on 4 vCPUs (AMD EPYC), summing to 48 s.", "BoltzTraP2, band interpolation and Boltzmann transport (16 atoms, 12 bands, 3,876 irreducible k-points): 70 s on 32 vCPUs (AMD EPYC).", "Together these used 3.6 vCPU-hours."]}}